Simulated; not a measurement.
{"formula": "YMg11Ni", "space_group": "C2/m", "property": "relaxed structure and formation energy", "method": {"name": "r²SCAN", "program": "dft", "known_error": "On alloys and other crystals with few anions or none in our tests, it missed measured formation enthalpies by 0.05 eV per atom and volumes by 1.5% on average. Its competing phases and elements may have used any of our builds. Put on one zero, their energies agreed within 0.13 meV per atom in nine of ten, but about one magnetic run in fifty ended in another state."}, "notes": ["A learned potential took the relaxation's first steps, and DFT finished it. No distortion of lower symmetry was looked for, except any that an order of spins or orbitals brings, so the crystal may be unstable against one.", "The hull is built from a list of measured and predicted phases of these elements, in the same method. Most of those were relaxed by a learned potential and then loosely by DFT, which in a few left the potential's cell as it was.", "In our tests the cohesive energies of 22 transition metals missed by 0.4 eV per atom on average, and a compound carries its elements' errors in proportion.", "The states at the Fermi level are averaged over about 0.1 eV.", "A label such as Mg1 counts that element's sites, in the structure's order.", "The formation energy is relative to hcp Y (ferromagnetic in r²SCAN, unlike the real metal; the moments lower that metal by about 40 meV per Y atom), hcp Mg and ferromagnetic fcc Ni.", "Our list of phases has no other structure of this formula, so none was compared."], "structure": {"cell": {"a": 5.662, "b": 14.233, "c": 7.548, "beta": 110.91}, "sites": [["Y", "2a", 0, 0, 0], ["Mg", "2c", 0, 0, 0.5], ["Mg", "4e", 0.25, 0.25, 0], ["Mg", "8j", 0.094, 0.3986, 0.2203], ["Mg", "8j", 0.1929, 0.167, 0.3607], ["Ni", "2d", 0, 0.5, 0.5]], "relaxed_in": "r²SCAN", "before_relaxation": {"source": "a calculated one from the Alexandria database", "space_group": "C2/m", "cell": {"a": 5.612, "b": 14.349, "c": 7.597, "beta": 110.46}, "sites": [["Y", "2a", 0, 0, 0], ["Mg", "2c", 0, 0, 0.5], ["Mg", "4e", 0.25, 0.25, 0], ["Mg", "8j", 0.0938, 0.3989, 0.2195], ["Mg", "8j", 0.1908, 0.1675, 0.3612], ["Ni", "2d", 0, 0.5, 0.5]]}}, "values": {"formation_energy_eV_per_atom": -0.032, "energy_above_hull_meV_per_atom": 36, "cohesive_energy_eV_per_atom": 2.15, "band_gap_eV": 0.0, "states_at_fermi_level_per_eV_per_atom": 0.53, "unenhanced_sommerfeld_coefficient_mJ_per_K2_per_mol_of_atoms": 1.26, "density_g_per_cm3": 2.43, "volume_Å3_per_atom": 21.85, "magnetic_order": "none", "dimensions_of_bonding": 3, "is_polar": false, "nearest_neighbours_Å": {"Mg–Ni": 2.76, "Mg–Mg": 2.83, "Y–Mg": 3.48}, "neighbours": {"Y": "18 Mg at 3.48 to 3.83 Å and 2 Ni at 3.82 Å", "Mg1": "2 Ni at 2.83 Å, 8 Mg (4 at 2.89 and 4 at 2.96 Å) and 2 Y at 3.77 Å [icosahedron]", "Mg2": "10 Mg at 2.83 to 3.20 Å and 2 Y at 3.83 Å [icosahedron]", "Mg3": "1 Ni at 2.76 Å, 9 Mg at 2.89 to 3.45 Å and 2 Y at 3.49 and 3.59 Å [distorted icosahedron]", "Mg4": "1 Ni at 2.91 Å, 12 Mg at 2.96 to 3.69 Å and 1 Y at 3.48 Å", "Ni": "10 Mg (4 at 2.76, 2 at 2.83 and 4 at 2.91 Å) and 2 Y at 3.82 Å [icosahedron]"}, "lowest_mixture_of_other_formulas": [{"formula": "YMg5Ni", "space_group": "Cmcm", "share_of_atoms": 0.538, "formation_energy_eV_per_atom": -0.127, "structure_is_by_analogy": true}, {"formula": "Mg", "share_of_atoms": 0.462}], "energy_above_that_mixture_meV_per_atom": 36}, "notes_on_the_results": {"notes": ["The relaxed crystal is itself among the listed phases, one from Alexandria.", "No lower state came from starting with parallel or opposed spins."]}, "run_times": {"relaxation_and_ground_state": ["The learned potential PET-OMat, first guess at the structure, which DFT may not use (13 atoms): 8 s on 4 vCPUs (AMD EPYC).", "r²SCAN single point, 3 runs (13 atoms): from 15 s (144 k-points, light settings) to 17 s (36 k-points, spin-polarised) on 4 vCPUs (AMD EPYC), summing to 48 s.", "r²SCAN single point, 8 runs: from 8 s (13 atoms, 144 k-points, spin-polarised, light settings) to 35 s (26 atoms, 72 k-points, spin-polarised, light settings) on 16 vCPUs (AMD EPYC), summing to 2.6 min.", "r²SCAN relaxation, 2 runs (13 atoms, 4 steps): 15 s (160 k-points) and 25 s (375 k-points) on 16 vCPUs (AMD EPYC).", "r²SCAN single point with band energies (13 atoms, 192 k-points, bands at 243 k-points): 18 s on 16 vCPUs (AMD EPYC).", "Together these used 61 vCPU-minutes."]}}